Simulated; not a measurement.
{"property": "core-level binding energies and their shifts (XPS)", "surface": "bare α-Al₂O₃(0001)", "species": "SiMe2(NMe2)2 (bis(dimethylamino)dimethylsilane), adsorbed whole. 2 of its N are each bonded to 1 Al of the surface.", "structure_from": "r²SCAN+rVV10 in our DFT code relaxed it, after a search with a learned potential. It's the lowest structure found in which the adsorbate stays whole, but the search also met a lower product of a reaction. In that functional it lies at -2.51 eV from the clean slab and the free adsorbate.", "series": ["Core levels after adsorption of SiMe2(NMe2)2 on bare oxides, changing the oxide", "Core levels after adsorption of SiMe2(NMe2)2 on α-Al₂O₃(0001), changing how the surface is ended"], "slab": "The slab was cut from the bulk crystal, with 4 Al–O₃–Al layers, of which the lowest is held. Its back is bare and relaxed. Here its cell has 56 Al, 84 O, Si, 6 C, 18 H and 2 N in all, on 1.37 nm², which makes 0.73 of the added species per nm².", "definition": "A binding energy is the energy that takes one electron out of that atom's core shell, with the other electrons relaxed and the nuclei held, as in the main line of an X-ray photoelectron spectrum (XPS). It counts from the clean face's vacuum level, with the substrate's own lines held where they are on the clean face, as spectra are aligned in practice. A measured spectrum counts from the sample's Fermi level, and so lies several eV lower, so it's the distances between the lines here, the substrate's included, that compare with one. A shift is this line less the other, so that a positive one is a higher binding energy. Its initial-state part is the change in the depth of the shell's Kohn–Sham level without a hole, and its final-state part is the rest, which is negative where the hole is better screened. Satellites, multiplets and vibrations are left out.", "method": "Plane-wave PAW DFT in VASP 6.6.1, in r²SCAN, HSE06 and PBEsol, all on that one structure, with a cutoff of 450 eV, real-space projectors, Gaussian smearing of 0.05 eV, the Γ point, and the Coulomb kernel cut off across the vacuum. The PAW files are Al_GW, O, Si_GW, C, H and N_GW. Each energy is the difference of two self-consistent total energies, with and without the hole (ΔSCF). The hole is spherical and has no spin, and the rest of the core is frozen. The runs have no spin. The electron leaves the slab. Our own classical correction turns the thin slab, with a hole in every cell, into a thick solid with one hole. It treats the hole as a charge in a layered dielectric (after Komsa and Pasquarello, Phys. Rev. Lett. 110, 095505, 2013), whose permittivity is the slab's own answer to a field in r²SCAN. With a hole the bands' fillings are held, with few or no empty bands, so VASP's warnings of too few bands and of their order are expected. The energy is minimised until a step gains under 3 meV, or for at most 16 steps (twice, if those still gain over 30), in PBEsol from the ground state's orbitals, and then in each other functional from the last one's. That aims at the state which grows out of the ground state, though where the hole pulls an empty level down, electrons can drift into it. Charges are Bader's, from critic2, and count the hole's own. They're only a rough guide to a shift, since a hole makes its atom's basin swell, and the border between two atoms of one element moves easily. So a species' gain of Bader electrons overstates what the hole draws from the slab, most of all where its atom is bonded to the surface. A bond here is a distance within about 0.4 Å of the sum of two covalent radii.", "scale": "The calculation gives only differences, so each functional is made to match one measured line of each element, which no shift depends on: Si 2p3/2 at 107.1 eV in SiH4 gas (our estimate from the 107.3 eV that Ozaki et al., 2016 give for Si 2p, which we take for the doublet's centre); N 1s at 405.52 eV in NH3 gas (as given by Jana and Herbert, 2023); C 1s at 290.84 eV in CH4 gas (as given by Wang and Chong, 2025); Al 2p3/2 at 72.7 eV from the Fermi level in aluminium (as given by Preobrajenski et al., 2021), with HSE06 made to match r²SCAN on AlCl3 gas instead; O 1s at 539.9 eV in H2O gas (as given by Ozaki et al., 2016). ", "known_errors": "Our lab check was on OH, water and small molecules on oxides, half of them on TiO₂. r²SCAN missed 14 measured shifts between two lines of one element in one sample by 0.30 eV on average, or 11% of their mean size (HSE06 by 0.31 eV and PBEsol by 0.29 eV), and by 1.1 at most, and had the right sign in 14 of the 14 of 0.2 eV or more. It missed 4 distances between lines of unlike elements by 0.34 eV on average, or 0.16% (HSE06 by 0.26 eV and PBEsol by 0.53 eV), and by 0.5 at most. That met our own marks. It had no case like this one, with such a species on this sort of substrate, so these values' errors may be larger. The scale of Al is set in a metallic crystal, and carries over to other materials less well. On such scales r²SCAN's binding energies of gases were off from measurements by -0.1 to +0.1 eV for Sn, -1.2 to -0.3 eV for Ti, -1.1 to -0.3 eV for Cr, +0.3 to +0.4 eV for Fe and +0.2 to +0.9 eV for Co (at most 0.3%), and no other element was tested. A distance between such a line and another element's has that error too, and shifts between like compounds should be surer. On the molecules by which we chose the PAW files, r²SCAN's shifts differed on average from those of all-electron PySCF, whose whole core relaxes, by 0.18 eV for Si (7%; 6 molecules; 0.11 eV in the final-state part alone), 0.04 eV for N (1%; 8 molecules; 0.02 eV in the final-state part alone), 0.05 eV for C (1%; 10 molecules; 0.03 eV in the final-state part alone), 0.15 eV for Al (6%; 6 molecules; 0.09 eV in the final-state part alone) and 0.03 eV for O (2%; 8 molecules; 0.05 eV in the final-state part alone). In tests on a few insulators and semiconductors, a line moved by 0.03 eV on average and 0.16 at most with the holes twice as far apart, at the same coverage (21 holes, in PBEsol); by 0.03 eV on average and 0.10 at most with a thicker slab (9 holes, in PBEsol); by 0.01 eV on average and 0.08 at most with a finer k-mesh (15 holes, in PBEsol); by 0.03 eV on average and 0.13 at most with a cutoff of 600 eV and exact projectors (9 holes, in r²SCAN). Between our thin slabs of one compound, the distance of the substrate's own lines from each other varies by up to about 0.4 eV (0.7 in SrTiO₃). No shift of a surface species from a free molecule was checked against measurements, and such a one also has the error of the face's vacuum level. The lines are for this coverage, and include the field of the species in the other cells. In three PBEsol tests outside metals, a quarter of the coverage moved a line by 0.14 to 0.37 eV, or 14 to 27% of the species' change to the vacuum level. A line also depends on its structure: bonds 0.02 Å shorter moved one molecule's Hf 4f by 0.22 eV.", "substrate": {"about": "Its own lines are of a hole on one atom near the clean slab's middle, which is only 3 Å under its outermost atoms, moved by their initial-state shifts to the mean of that element's atoms there.", "binding_energy_eV": {"Al 2p3/2": {"r²SCAN": 78.69, "HSE06": 78.57, "PBEsol": 78.47}, "O 1s": {"r²SCAN": 535.34, "HSE06": 535.24, "PBEsol": 535.46}}, "electronic_permittivity_in_the_slab's_middle_in_r²SCAN": 3.2, "change_of_the_vacuum_level_from_the_clean_face's_in_r²SCAN_eV": -1.09}, "lines": [{"line": "Si 2p3/2", "atom": "Si1", "which_is": "Si in SiMe2(NMe2)2, bonded to 2 C and 2 N", "atoms_like_it_with_itself": 1, "bond_lengths_ang": {"C": [1.85, 1.88], "N": [1.86, 1.87]}, "height_over_the_clean_face's_outermost_heavy_atom_ang": 2.8, "binding_energy_eV": {"r²SCAN": 107.46, "HSE06": 107.54, "PBEsol": 107.41}, "shifts": [{"from": "free SiMe2(NMe2)2's Si bonded to 2 N and 2 C", "eV": {"r²SCAN": 1.52, "HSE06": 1.57, "PBEsol": 1.5}, "initial-state_part_in_r²SCAN_eV": 2.46, "final-state_part_in_r²SCAN_eV": -0.94}], "in_r²SCAN": {"bader_charge_without_and_with_the_hole_e": [2.87, 2.11], "species'_gain_of_bader_electrons_with_the_hole": 0.11, "correction_for_the_hole's_images_already_included_eV": 2.63}}, {"line": "N 1s", "atom": "N2", "which_is": "N in SiMe2(NMe2)2, bonded to 2 C and Si, and to Al of the surface", "atoms_like_it_with_itself": 2, "bond_lengths_ang": {"C": [1.49, 1.5], "Si": [1.86], "surface Al": [2.05]}, "height_over_the_clean_face's_outermost_heavy_atom_ang": 2.3, "binding_energy_eV": {"r²SCAN": 405.28, "HSE06": 405.36, "PBEsol": 405.4}, "shifts": [{"from": "free SiMe2(NMe2)2's N bonded to 2 C and Si", "eV": {"r²SCAN": 1.63, "HSE06": 1.68, "PBEsol": 1.59}, "initial-state_part_in_r²SCAN_eV": 2.69, "final-state_part_in_r²SCAN_eV": -1.06}], "in_r²SCAN": {"bader_charge_without_and_with_the_hole_e": [-1.53, -1.35], "species'_gain_of_bader_electrons_with_the_hole": 0.12, "correction_for_the_hole's_images_already_included_eV": 2.56}}, {"line": "C 1s", "atom": "C3", "which_is": "C in SiMe2(NMe2)2, bonded to 3 H and Si", "atoms_like_it_with_itself": 1, "bond_lengths_ang": {"H": [1.09, 1.09, 1.09], "Si": [1.85]}, "height_over_the_clean_face's_outermost_heavy_atom_ang": 2.6, "binding_energy_eV": {"r²SCAN": 289.6, "HSE06": 289.63, "PBEsol": 289.65}, "shifts": [{"from": "free SiMe2(NMe2)2's C bonded to 3 H and Si", "eV": {"r²SCAN": 0.02, "HSE06": 0.03, "PBEsol": 0.01}, "initial-state_part_in_r²SCAN_eV": 0.94, "final-state_part_in_r²SCAN_eV": -0.92}], "in_r²SCAN": {"bader_charge_without_and_with_the_hole_e": [-0.8, -1.46], "species'_gain_of_bader_electrons_with_the_hole": 0.09, "correction_for_the_hole's_images_already_included_eV": 2.58}}, {"line": "C 1s", "atom": "C4", "which_is": "C in SiMe2(NMe2)2, bonded to 3 H and Si", "atoms_like_it_with_itself": 1, "bond_lengths_ang": {"H": [1.09, 1.09, 1.09], "Si": [1.88]}, "height_over_the_clean_face's_outermost_heavy_atom_ang": 4.7, "binding_energy_eV": {"r²SCAN": 290.37, "HSE06": 290.41, "PBEsol": 290.41}, "shifts": [{"from": "free SiMe2(NMe2)2's C bonded to 3 H and Si", "eV": {"r²SCAN": 0.79, "HSE06": 0.81, "PBEsol": 0.78}, "initial-state_part_in_r²SCAN_eV": 1.54, "final-state_part_in_r²SCAN_eV": -0.75}], "in_r²SCAN": {"bader_charge_without_and_with_the_hole_e": [-0.71, -1.37], "species'_gain_of_bader_electrons_with_the_hole": 0.1, "correction_for_the_hole's_images_already_included_eV": 2.79}}, {"line": "C 1s", "atom": "C5", "which_is": "C in SiMe2(NMe2)2, bonded to 3 H and N", "atoms_like_it_with_itself": 4, "bond_lengths_ang": {"H": [1.09, 1.09, 1.09], "N": [1.49]}, "height_over_the_clean_face's_outermost_heavy_atom_ang": 2.6, "binding_energy_eV": {"r²SCAN": 291.4, "HSE06": 291.44, "PBEsol": 291.35}, "shifts": [{"from": "free SiMe2(NMe2)2's C bonded to 3 H and N", "eV": {"r²SCAN": 0.36, "HSE06": 0.39, "PBEsol": 0.33}, "initial-state_part_in_r²SCAN_eV": 1.31, "final-state_part_in_r²SCAN_eV": -0.95}], "in_r²SCAN": {"bader_charge_without_and_with_the_hole_e": [0.27, -0.82], "species'_gain_of_bader_electrons_with_the_hole": 0.09, "range_of_the_like_atoms'_initial-state_shifts_from_this_one_eV": [-0.09, 0.26], "correction_for_the_hole's_images_already_included_eV": 2.58}}, {"line": "Al 2p3/2", "atom": "Al6", "which_is": "surface Al bonded to 3 O, and to N of the species", "atoms_like_it_with_itself": 2, "bond_lengths_ang": {"O": [1.71, 1.71, 1.75], "species N": [2.05]}, "height_over_the_clean_face's_outermost_heavy_atom_ang": 0.3, "binding_energy_eV": {"r²SCAN": 78.29, "HSE06": 78.24, "PBEsol": 78.19}, "shifts": [{"from": "the substrate's own line", "eV": {"r²SCAN": -0.4, "HSE06": -0.34, "PBEsol": -0.29}, "initial-state_part_in_r²SCAN_eV": -0.63, "final-state_part_in_r²SCAN_eV": 0.23}], "in_r²SCAN": {"bader_charge_without_and_with_the_hole_e": [2.47, 2.92], "range_of_the_like_atoms'_initial-state_shifts_from_this_one_eV": [0.0, 0.05], "correction_for_the_hole's_images_already_included_eV": 2.33}}], "agreement_of_the_functionals": {"shifts_whose_sign_they_agree_on": 5, "shifts_whose_sign_they_disagree_on": 0, "other_shifts_within_0.1_eV_of_zero_in_one_or_more": 1, "their_mean_span": "0.06 eV, or 8% of the shifts' mean size"}, "clean_face's_top_atoms'_binding_energies_in_r²SCAN_eV": ["Al bonded to 3 O, 0.0 Å deep: 79.04", "Al bonded to 6 O, 1.0 Å deep: 78.19", "Al bonded to 6 O, 1.3 Å deep: 78.65"], "structure": {"about": "In Å, with z along the outward normal. The atoms with lines are numbered, and the rest of the species and the slab's nearest atoms follow.", "cell_ang": [[12.576, 0.0, 0.0], [-6.288, 10.891, 0.0], [0.0, 0.0, 22.0]], "atoms": ["Si1 0.00 0.00 0.00", "N2 0.37 1.73 -0.58", "C3 -1.81 -0.28 -0.24", "C4 0.37 0.08 1.84", "C5 1.74 2.18 -0.18", "Al6 0.15 2.38 -2.51", "H 0.04 -0.85 2.32", "H 1.41 0.23 2.10", "H -0.21 0.88 2.31", "H -2.21 0.41 -0.98", "H -2.32 -0.11 0.71", "H -2.04 -1.28 -0.59", "C -0.63 2.64 0.08", "H 1.87 2.16 0.90", "H 2.48 1.55 -0.68", "H 1.90 3.20 -0.54", "H -0.58 2.59 1.17", "H -1.63 2.40 -0.26", "H -0.40 3.66 -0.23", "C 2.43 -1.35 -0.20", "N 0.98 -1.50 -0.53", "C 0.46 -2.70 0.20", "H 2.87 -0.58 -0.83", "H 2.94 -2.29 -0.44", "H 2.57 -1.13 0.86", "H 0.66 -2.64 1.27", "H 0.97 -3.58 -0.19", "H -0.60 -2.82 0.02", "O 1.69 1.91 -3.07", "O -1.17 1.43 -3.03", "O -0.13 4.05 -2.93", "Al 0.99 -2.07 -2.48", "O 3.30 -0.11 -2.98", "O -1.89 -1.19 -3.03", "O 2.52 -2.72 -2.95", "O -3.73 1.04 -2.99", "O 0.74 -0.47 -3.03", "O 2.42 4.54 -2.95", "Al -3.49 -0.63 -3.26", "Al -0.77 -0.08 -3.89", "O -0.24 -3.17 -2.95", "Al 2.81 3.03 -3.85", "O 0.33 0.87 -5.18", "Al 1.90 0.43 -4.16", "Al -1.64 4.54 -3.79", "O -2.79 3.46 -2.94", "O -1.41 3.14 -5.13", "O 1.44 3.51 -5.15", "O 4.33 2.62 -2.99", "Al -2.56 1.99 -4.11", "Al 1.01 5.04 -4.08", "O 1.64 -5.16 -2.93"]}, "run_times": ["the ground state of a slab in VASP, in PBEsol and then r²SCAN and then HSE06, with its answer to a field (167 atoms): 2,081 s on 16 vCPUs (AMD EPYC).", "a core hole of a slab in VASP, in PBEsol and then r²SCAN and then HSE06, 6 runs (167 atoms): 972 to 1,899 s each on 16 vCPUs (AMD EPYC)."]}